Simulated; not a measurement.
{"formula": "KNH2", "space_group": "P2_1/m", "property": "lattice thermal conductivity", "of": {"temperature_K": 600}, "method": {"name": "the phonons' Boltzmann equation with three-phonon, four-phonon and isotope scattering, and wave-like tunnelling between branches, on forces from r²SCAN+rVV10", "program": "The DFT code, phono3py 4.13 and FourPhonon 1.3, with our own scripts for the force constants", "known_error": "In our tests near 300 K, some in PBEsol, crystals that were too anharmonic for this method or had imaginary modes came out at 0.3 to 4 times the measured value."}, "notes": ["Wavevectors q are in the reciprocal axes of the conventional cell.", "The remaining notes are on the crystal's structure and ground state.", "The gap in r²SCAN+rVV10 is typically 20 to 30% too narrow, by our tests."], "caution": "Some of these results are doubtful; see the notes after them.", "structure": {"cell": {"a": 4.508, "b": 3.71, "c": 6.1, "beta": 95.49}, "sites": [["K", "2e", 0.2229, 0.25, 0.3088], ["N", "2e", 0.275, 0.25, 0.7665], ["H", "4f", 0.3028, 0.0377, 0.874]], "relaxed_in": "r²SCAN+rVV10", "starting_structure": "a measured one from the Crystallography Open Database"}, "values": {"conductivity_W_per_m_K": null}, "ground_state": {"method": "r²SCAN+rVV10", "program": "dft", "energy_above_hull_meV_per_atom": 0, "magnetic_order": "none"}, "notes_on_the_results": {"notes": ["The conductivity isn't settled, since in displacements as large as thermal motion's at 600 K the cubic forces are 37.5% of the harmonic ones, and we trust force constants of the lattice at rest only up to 30%. The fitted force constants give no imaginary phonon.", "Its phonons' widths are on average 93.8% of their frequencies, counting none as over 100%, where we trust this perturbation theory only up to 8%. Without four-phonon scattering, whose calculated rates are unsure once they are so high, the mean width would be 17.3%. Much of the heat would pass by tunnelling between modes, which this method overestimates in a crystal of weakly bound layers, chains or molecules. The solution itself came to 2.42 W/(m K), as a mean over directions. That and the figures below may be far off, and count as no values. In our tests, crystals that were too anharmonic mostly came out at 0.4 to 0.9 times their measured conductivities, but CuI at 4 times. The force constants were fitted to the forces in 178 randomly displaced supercells, with Born charges found by perturbation theory with r²SCAN.", "By direction, the solution came to 0.21 W/(m K) along a, 4.35 along b and 2.62 along c, and its principal values are 0.19, 2.71 and 4.35. The lowest lies 5° from a. The lowest isn't settled, since much of it is tunnelling between modes, which this method overestimates across weakly bound layers or chains.", "The heat capacity is 2.45 MJ/(m³ K). In displacements as large as classical thermal motion's, the cubic forces are 37% of the harmonic ones. The strongest bonds set that figure, which says little of a loosely held atom. Over all the modes, most of which carry little heat, the phonons' widths are on average 93.8% of their frequencies, and would be 17.3% without four-phonon scattering. Four-phonon collisions make 79% of the scattering of those that carry the heat.", "Half of the heat is carried by phonons below 49 cm⁻¹, and nine tenths below 111, in a spectrum that reaches 3433 and whose widest gap runs from 1608 to 3362. Half is carried by free paths of over 0.82 nm, in modes that hold 0.65% of the heat capacity. Half is carried by phonons that are faster than 2.8 km/s, and half by those that live longer than 0.30 ps. These medians follow whichever modes still carry the heat, so more scattering can raise them.", "By frequency, in steps of 25 cm⁻¹ from zero, the shares of the heat are 10, 43, 21, 14, 4, 1, 1, 1 and 2%, with 3% above 225. By branch, counted from the lowest at each wavevector, the first 6 carry 20, 29, 33, 5, 4 and 1%, and the other 18 together 8%.", "These are the 8 modes with the largest shares of the heat on this mesh of 1,287 wavevectors, each with its number of equivalent wavevectors, its frequency, speed and lifetime, and their joint share: branch 3 at q = (0, 1/13, 0), ×2, 31 cm⁻¹, 4.5 km/s, 1.9 ps, 5.1%; branch 3 at q = (0, 1/13, 1/9), ×4, 39 cm⁻¹, 4.1 km/s, 1.3 ps, 4.8%; branch 3 at q = (0, 0, 1/9), ×2, 30 cm⁻¹, 4.7 km/s, 1.1 ps, 2.9%; branch 3 at q = (1/11, 0, 0), ×2, 32 cm⁻¹, 4.7 km/s, 0.89 ps, 2.5%; branch 1 at q = (0, 0, 1/9), ×2, 12 cm⁻¹, 2.3 km/s, 3.3 ps, 1.9%; branch 2 at q = (1/11, 0, 0), ×2, 22 cm⁻¹, 3.3 km/s, 1.3 ps, 1.8%; branch 3 at q = (1/11, 1/13, 0), ×4, 48 cm⁻¹, 4.7 km/s, 0.37 ps, 1.8%; branch 2 at q = (1/11, 1/13, −1/9), ×4, 32 cm⁻¹, 3.3 km/s, 0.74 ps, 1.6%. The modes nearest Γ also stand for the longer waves that the mesh misses, so their shares, and those of the lowest frequencies, depend on the mesh. The four-phonon rates are sampled at random, so the lifetime and share of a mode that is scattered mostly that way can be far off.", "It would be the same with one isotope of each element, and the same by relaxation times. Tunnelling between modes gives 96% of it, or 2.3 W/(m K), which is left out of the shares of the heat above. In grains of 100 nm, whose walls scatter every phonon, it is 2.42 W/(m K), or 100% as much. That includes 2.3 W/(m K) of tunnelling, which was calculated again with the walls' scattering added to the modes' widths. Of the heat in those grains, tunnelling aside, half is carried below 49 cm⁻¹ and nine tenths below 113, and the lowest three branches carry 82%. Tunnelling isn't calculated again for the mean value with one isotope of each element, but is held at 2.3 W/(m K). No value is given without four-phonon scattering, since it came out over three times as high or unphysical, as can happen where a mode has almost no three-phonon decay on the mesh.", "By the fitted force constants, the lowest optical mode at Γ is 78 cm⁻¹, moving the atoms mostly along b, with 79% of its kinetic energy on K and 19% on N; and the lowest mode of the waves that double the cell, at q = (0, 0, 1/2), is 37 cm⁻¹, moving the atoms mostly along a, with 80% of its kinetic energy on K and 17% on N. Under 40 cm⁻¹ the fit can be off by tens of cm⁻¹, and can hide a weak instability. A mode can be low because its atoms are heavy, so these shares needn't show which atom is held most loosely.", "At 600 K its phonons are strongly damped. Heat then also shifts their frequencies, which is left out, and can change the value by a third or more. The widths and the four-phonon share may be too high, and the conductivity too low, since the crystal has stiff bonds, with phonons up to 3433 cm⁻¹, and where such bonds swing, as in a molecular ion, this method can overstate four-phonon scattering. Hydrogen's zero-point motion is large, and its effect on the force constants is left out. In our test, r²SCAN gave LiH 1.5 times its measured conductivity, and NaH 3 times a pressed pellet's.", "A separate calculation of its harmonic spectrum, by frozen waves, found no imaginary mode at its own wavevectors.", "The remaining notes are on the crystal's structure and ground state.", "Its volume ends 8% smaller than in the measured structure from which it began. The calculation leaves out thermal and zero-point expansion.", "Learned potentials relaxed some other structures of this formula and put them higher, and DFT didn't calculate them, so one may still be lower."]}, "run_times": {"this_property": ["Drawing of randomly displaced supercells: 2 s on 4 vCPUs (AMD EPYC).", "r²SCAN+rVV10 single point, 168 runs: from 5 s (32 atoms, 6 k-points) to 17 s (40 atoms, 2×2×2 k-mesh) on 4 vCPUs, summing to 26 min.", "r²SCAN+rVV10 single point, 14 runs: from 5 s (32 atoms, 16 k-points) to 8 s (40 atoms, 12 k-points) on 16 vCPUs (AMD EPYC), summing to 87 s.", "r²SCAN DFPT permittivity and Born charges with their ground state (8 atoms, 144 k-points, further k-points of its own for the field's response): 8 s on 16 vCPUs (AMD EPYC).", "phono3py and FourPhonon, phonon Boltzmann transport with three-phonon scattering and randomly sampled four-phonon processes, after a fit of force constants to given forces (8 atoms, 1,287 three-phonon q-points): 5.4 min on 16 vCPUs (Intel Xeon).", "Together these used 3.6 vCPU-hours."]}}